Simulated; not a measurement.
{"guest": "N", "face": "Ru(10-10)", "about": "N on the face and between the atoms under it. That bears on whether it gathers at the face of a growing film of Ru, or is buried in it.", "coverage": "1 N atom in the cell, or 1.4 on each nm²", "method": "Plane-wave PAW DFT in VASP 6.6.1, with its usual datasets at 450 eV. rev-vdW-DF2 made the structures, from the proposals of the learned potential PET-MAD. RPBE, BEEF-vdW and r²SCAN+rVV10 are single points on those, with all lengths scaled to each one's own lattice. The face is an ideal one, in a small cell with no other defect, and energies are electronic unless they say otherwise. The slab is Ru60, 10.0 Å thick with its lowest 18 atoms held, in a cell of 0.69 nm² by 23.7 Å. Its k-mesh is 3×3 for structures and 4×4 shifted for energies, which are extrapolated from a Gaussian smearing of 0.2 eV, and have a dipole correction. The slab's runs have no spin, and each state was tested for a magnet from one start in rev-vdW-DF2. Against rev-vdW-DF2's, lengths are +0.9% in RPBE, +0.8% in BEEF-vdW, -0.3% in r²SCAN+rVV10. A depth is measured from the surface that a ball of radius 4 Å traces as it rolls over the film's nuclei. An atom is on the face where that is negative, shallow down to 2.15 Å, and deep from there to 4.3 Å.", "search": "PET-MAD relaxed 107 starts of the atom, on the face and under it, and found 12 minima that leave the other atoms on their sites. DFT relaxed the lowest few of each zone. A zone's state is the lowest that ended there. Any structure in which whole planes of the film had slid was set aside, even if lower, since these values are for the unfaulted film. PET-MAD then tried 29 bands between near minima, and 48 pushes of the atom. A top is the highest saddle that DFT converged on the lowest route that was found between two states, and was followed down on both sides. A route may begin at any site on the face whose depth is less than −0.8 Å, since moves along the face are taken to be easier. A lower state or route may exist, and a hop this near the face needn't have the bulk's barrier. Last, as a test, each buried state with a film atom over 0.6 Å off its clean site was shaken at random, by about 0.08 Å an atom, and relaxed again. One such shake can miss an unstable state.", "known_errors": ["Our check against measurements, mostly quoted ones, had only lone atoms in pure metals, with no halogen and only two on a lattice site. It added the interstitials' zero-point energies. For the deepest H's energy against the enthalpy of solution in the bulk, in 14 cases (H), rev-vdW-DF2 was off by a mean 0.11 eV (24% of their mean size), and by 21% in the changes between them, which met our mark. The first figure is 42% in RPBE, 52% in BEEF-vdW and 23% in r²SCAN+rVV10. For the face's state against the deepest, beside the enthalpy of segregation, in 15 cases (C, S, Si and H), rev-vdW-DF2 was off by a mean 0.29 eV (23% of their mean size), and by 56% in the changes between them, which missed our mark. The first figure is 25% in RPBE, 25% in BEEF-vdW and 30% in r²SCAN+rVV10. Those on a lattice site were off by 0.70 eV (50%) and 0.75 eV (79%), against measurements that we had marked beforehand as weak.", "For the barriers against measured ones, most of which are of diffusion in the bulk and were set beside the inner hop's, in 15 cases (C, H, N and O), rev-vdW-DF2 was off by a mean 0.24 eV (18% of their mean size), and by 34% in the changes between them, which missed our mark. The first figure is 17% in RPBE, 19% in BEEF-vdW and 19% in r²SCAN+rVV10.", "In random samples, the differences between a case's states and tops moved by a mean 0.01 eV (1% of their mean size) and at most 0.10 eV, in 174 cases, with two more k-points each way in rev-vdW-DF2. Lone atoms' formation energies then moved by a mean 0.01 eV (1% of their mean size) and at most 0.14 eV, in 171 cases. The Bader charges' grid wasn't tested.", "Our DFT code, a second code with its own datasets, differed on the energies between states and tops by a mean 0.02 eV (1% of their mean size) and at most 0.14 eV, in 122 cases, and in r²SCAN+rVV10 by a mean 0.02 eV (1% of their mean size) and at most 0.15 eV, in 122 cases. It didn't repeat the formation energies.", "On lattice sites, a larger slab moved those differences in rev-vdW-DF2 by a mean 0.11 eV (13% of their mean size) and at most 0.53 eV, in 18 cases, and the formation energies by a mean 0.09 eV (5% of their mean size) and at most 0.59 eV, in 20 cases.", "Between the atoms, a larger slab moved those differences in rev-vdW-DF2 by a mean 0.08 eV (4% of their mean size) and at most 0.37 eV, in 9 cases, and the formation energies by a mean 0.05 eV (4% of their mean size) and at most 0.20 eV, in 9 cases.", "With three times the starts, on the same potential, 1 of 119 states and 1 of 15 tops were new or over 0.05 eV lower."], "states": {"on the face": {"formation_energy_eV": {"from": "NH3 less 3/2 H2, in the gas", "rev-vdW-DF2": 0.1, "RPBE": 0.46, "BEEF-vdW": 0.29, "r²SCAN+rVV10": 0.19, "range": "0.36 eV, 138% of their mean size", "signs": "agree"}, "in_rev-vdW-DF2": {"depth_Å": -1.41, "height_over_the_clean_face's_outermost_atoms_Å": 0.9, "nearest_neighbours_Å": {"Ru": [1.91, 1.91, 1.96]}, "bader_charge_e": -0.81, "largest_move_of_a_film_atom_Å": 0.09, "strain_energy_of_the_film_without_its_guests_on_the_structures_mesh_eV": 0.17, "wavenumbers_cm-1": "383 438 552", "it_and_its_neighbours_Å": "N 0.00 0.00 0.90; Ru 1.41 -0.97 0.05; Ru -1.41 -0.97 0.05; Ru 0.00 1.24 -0.62"}}, "shallow": {"formation_energy_eV": {"from": "NH3 less 3/2 H2, in the gas", "rev-vdW-DF2": 1.67, "RPBE": 2.15, "BEEF-vdW": 1.85, "r²SCAN+rVV10": 1.83, "range": "0.48 eV, 26% of their mean size", "signs": "agree"}, "energy_over_that_on_the_face_eV": {"rev-vdW-DF2": 1.58, "RPBE": 1.69, "BEEF-vdW": 1.56, "r²SCAN+rVV10": 1.64, "range": "0.13 eV, 8% of their mean size", "signs": "agree"}, "in_rev-vdW-DF2": {"depth_Å": 0.39, "height_over_the_clean_face's_outermost_atoms_Å": -0.65, "nearest_neighbours_Å": {"Ru": [1.85, 1.99, 1.99, 2.22, 2.22]}, "bader_charge_e": -0.93, "largest_move_of_a_film_atom_Å": 0.9, "strain_energy_of_the_film_without_its_guests_on_the_structures_mesh_eV": 1.8, "wavenumbers_cm-1": "257 451 722", "it_and_its_neighbours_Å": "N 0.00 0.00 -0.65; Ru 0.00 -1.30 0.67; Ru -1.38 1.43 -0.71; Ru 1.38 1.43 -0.71; Ru 1.36 -0.69 -2.26; Ru -1.36 -0.69 -2.26"}}, "deep": {"formation_energy_eV": {"from": "NH3 less 3/2 H2, in the gas", "rev-vdW-DF2": 2.62, "RPBE": 3.09, "BEEF-vdW": 2.83, "r²SCAN+rVV10": 2.85, "range": "0.47 eV, 17% of their mean size", "signs": "agree"}, "energy_over_that_on_the_face_eV": {"rev-vdW-DF2": 2.52, "RPBE": 2.63, "BEEF-vdW": 2.54, "r²SCAN+rVV10": 2.65, "range": "0.13 eV, 5% of their mean size", "signs": "agree"}, "in_rev-vdW-DF2": {"depth_Å": 3.21, "height_over_the_clean_face's_outermost_atoms_Å": -3.76, "nearest_neighbours_Å": {"Ru": [1.99, 1.99, 1.99, 2.03, 2.03, 2.04]}, "bader_charge_e": -1.03, "largest_move_of_a_film_atom_Å": 0.19, "strain_energy_of_the_film_without_its_guests_on_the_structures_mesh_eV": 0.85, "wavenumbers_cm-1": "423 535 541", "it_and_its_neighbours_Å": "N 0.00 0.00 -3.76; Ru -1.46 -1.04 -4.63; Ru 1.46 -1.04 -4.63; Ru 0.00 -1.04 -2.05; Ru 1.43 1.17 -2.91; Ru -1.43 1.17 -2.91; Ru 0.00 1.16 -5.44"}}}, "barriers": {"rates": "By transition-state theory for one atom, at kT/h over the highest in free energy of the top and the two states, with no tunnelling or count of equivalent paths. Only that atom vibrates, harmonically and as in rev-vdW-DF2, with modes under 50 cm⁻¹ raised to that. At a top it has the two modes across its own motion.", "°C": [200, 300, 400], "from the face to the shallow state": {"route": "PET-MAD's route has 1 saddle.", "inward": {"barrier_eV": {"rev-vdW-DF2": 1.58, "RPBE": 1.69, "BEEF-vdW": 1.56, "r²SCAN+rVV10": 1.64, "range": "0.13 eV, 8% of their mean size"}, "rev-vdW-DF2_zero_point_change_to_the_top_eV": -0.01, "rev-vdW-DF2_prefactor_at_300_°C_per_s": "6.2e+12", "log10_rate_constant_per_s": {"rev-vdW-DF2": [-4.0, -1.0, 1.0], "RPBE": [-5.0, -1.8, 0.4], "BEEF-vdW": [-3.6, -0.7, 1.3], "r²SCAN+rVV10": [-4.7, -1.6, 0.6], "range": [1.4, 1.1, 0.9]}}, "outward": {"barrier_eV": {"rev-vdW-DF2": 0.0, "RPBE": 0.0, "BEEF-vdW": 0.0, "r²SCAN+rVV10": 0.01, "range": "0.01 eV, of values near zero"}, "rev-vdW-DF2_zero_point_change_to_the_top_eV": -0.01, "rev-vdW-DF2_prefactor_at_300_°C_per_s": "5.5e+12", "log10_rate_constant_per_s": {"rev-vdW-DF2": [12.8, 12.8, 12.8], "RPBE": [13.0, 13.0, 13.0], "BEEF-vdW": [13.0, 12.9, 12.9], "r²SCAN+rVV10": [12.8, 12.8, 12.8], "range": [0.2, 0.2, 0.2]}}, "top_in_rev-vdW-DF2": {"depth_Å": 0.19, "height_over_the_clean_face's_outermost_atoms_Å": -0.48, "nearest_neighbours_Å": {"Ru": [1.84, 1.95, 1.95]}, "bader_charge_e": -0.91, "largest_move_of_a_film_atom_Å": 0.94, "strain_energy_of_the_film_without_its_guests_on_the_structures_mesh_eV": 1.91, "wavenumbers_cm-1": "474 752", "it_and_its_neighbours_Å": "N 0.00 0.00 -0.48; Ru 0.00 -1.42 0.68; Ru 1.39 1.35 -0.71; Ru -1.39 1.35 -0.71"}, "minima_on_its_two_sides_in_rev-vdW-DF2": {"outer": {"is": "on the face", "depth_Å": -1.29, "eV_against_the_top_on_the_structures_mesh": -1.49}, "inner": {"is": "shallow", "depth_Å": 0.39, "eV_against_the_top_on_the_structures_mesh": -0.01}}}, "from the shallow state to the deep state": {"route": "PET-MAD's route has 4 saddles, of which DFT tried the highest 1. DFT tried the tops of 2 routes.", "inward": {"barrier_eV": {"rev-vdW-DF2": 2.22, "RPBE": 2.1, "BEEF-vdW": 2.15, "r²SCAN+rVV10": 2.32, "range": "0.22 eV, 10% of their mean size"}, "rev-vdW-DF2_zero_point_change_to_the_top_eV": 0.01, "rev-vdW-DF2_prefactor_at_300_°C_per_s": "4.5e+12", "log10_rate_constant_per_s": {"rev-vdW-DF2": [-11.1, -6.9, -4.0], "RPBE": [-9.8, -5.9, -3.1], "BEEF-vdW": [-10.3, -6.3, -3.5], "r²SCAN+rVV10": [-12.1, -7.8, -4.7], "range": [2.3, 1.9, 1.6]}}, "outward": {"barrier_eV": {"rev-vdW-DF2": 1.28, "RPBE": 1.16, "BEEF-vdW": 1.17, "r²SCAN+rVV10": 1.3, "range": "0.14 eV, 11% of their mean size"}, "rev-vdW-DF2_zero_point_change_to_the_top_eV": 0.0, "rev-vdW-DF2_prefactor_at_300_°C_per_s": "5.9e+12", "log10_rate_constant_per_s": {"rev-vdW-DF2": [-0.8, 1.5, 3.2], "RPBE": [0.3, 2.5, 4.1], "BEEF-vdW": [0.3, 2.5, 4.1], "r²SCAN+rVV10": [-1.1, 1.3, 3.0], "range": [1.4, 1.2, 1.1]}}, "top_in_rev-vdW-DF2": {"depth_Å": 2.3, "height_over_the_clean_face's_outermost_atoms_Å": -2.96, "nearest_neighbours_Å": {"Ru": [1.83, 1.85, 1.85]}, "bader_charge_e": -0.92, "largest_move_of_a_film_atom_Å": 0.41, "strain_energy_of_the_film_without_its_guests_on_the_structures_mesh_eV": 1.82, "wavenumbers_cm-1": "704 814", "it_and_its_neighbours_Å": "N 0.00 0.00 -2.96; Ru 0.00 -1.60 -2.09; Ru -1.53 1.03 -3.09; Ru 1.53 1.03 -3.09"}, "minima_on_its_two_sides_in_rev-vdW-DF2": {"outer": {"is": "shallow", "depth_Å": 1.61, "eV_against_the_top_on_the_structures_mesh": -1.49}, "inner": {"is": "deep", "depth_Å": 3.21, "eV_against_the_top_on_the_structures_mesh": -1.38}}}}, "run_times": ["a search with the learned potential PET-MAD, 6 runs (60 to 61 atoms): 17 to 1,816 s each on 16 vCPUs (AMD EPYC).", "rev-vdW-DF2 single point on a slab in our DFT code, 6 runs (60 to 61 atoms): 47 to 473 s each on 16 vCPUs (AMD EPYC, Intel Xeon).", "r²SCAN+rVV10 single point on a slab in our DFT code, 6 runs (60 to 61 atoms): 146 to 1,193 s each on 16 vCPUs (AMD EPYC, Intel Xeon)."]}